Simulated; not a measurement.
{"formula": "Sc2AgAu", "space_group": "Fm-3m", "property": "optical response and colour of a metal", "method": {"name": "r²SCAN", "program": "dft", "known_error": "In our tests on 21 metals, its reflectance near 633 nm missed the measured one by 4 percentage points in the median, but by 19 to 28 in copper, TiN and AuAl₂, and in an earlier test by 38 in VN."}, "notes": ["The spectrum is that of independent particles, without local fields or spin–orbit coupling. The free electrons' damping isn't calculated, but taken as 0.1 eV. The transitions between bands are smeared by 0.1 eV, and their lifetimes, which would smooth peaks and dips, are left out.", "A reflectance is a flat surface's at normal incidence, and the colour is that of its mirror reflection in daylight. They and ε are means over polarisations. The film is free-standing and has that mean ε, and the sunlight is AM1.5G. The sphere is far smaller than the wavelength, and a value for a range is a mean over photon energy. The dip is the lowest clear local minimum from 390 to 750 nm, and its place is only rough.", "r²SCAN puts the filled d bands of Ag and Au too high, so any transitions from them begin too low, in a true metal by some tenths of an eV.", "The lowest plasmon is taken as the first energy at which ε₁ rises through zero with an ε₂ under 2, or under 5 if that zero is sharp. The strongest peak of energy loss can lie far higher. Over 8 eV ε₁ often grazes zero, so the plasmon can be many eV wide, and another zero could have counted. Its energy hasn't been tested against measurement."], "values": {"unscreened_plasma_energy_of_free_electrons_eV": 4.78, "lowest_plasmon_eV": 11.24, "interband_onset_eV": null, "reflectance_percent": {"450 nm": 33, "550 nm": 27, "633 nm": 44, "650 nm": 48}, "permittivity_at_633_nm": {"ε1": -2.2, "ε2": 5.4}, "dip_in_reflectance": {"wavelength_nm": 530, "reflectance_percent": 26}, "interband_ε2": {"0.5 eV": 75, "0.75 eV": 21, "1 eV": 8.9, "1.25 eV": 5.9, "1.5 eV": 6.8, "2 eV": 4.9, "3 eV": 8.1, "5 eV": 6.4}, "plasmonic_quality_−ε1/ε2_at_633_nm": 0.42, "colour_CIELAB": {"L*": 62, "a*": 15, "b*": -3, "C*": 15}, "sunlight_absorbed_by_an_opaque_piece_percent": 42, "daylight_through_a_10_nm_film_percent": 58, "absorption_of_a_small_sphere_in_water_um2_per_um3": {"400 to 700 nm": 26, "700 to 1350 nm": 11}, "mean_interband_ε2_from_800_to_2500_nm": 16}, "structure": {"cell": {"a": 6.789}, "sites": [["Sc", "8c", 0.25, 0.25, 0.25], ["Ag", "4a", 0, 0, 0], ["Au", "4b", 0.5, 0.5, 0.5]], "relaxed_in": "r²SCAN", "starting_structure": "a calculated one from the Open Quantum Materials Database"}, "ground_state": {"method": "r²SCAN", "program": "dft", "energy_above_hull_meV_per_atom": 14, "magnetic_order": "none"}, "notes_on_the_results": {"notes": ["The mean ε₁ first rises through zero at 2.13 eV, but with an ε₂ of 5.1 that is too damped to count as a plasmon. The lowest zero that is sharp, or has little loss, is the plasmon at 11.24 eV.", "Up to 8 eV, the mean ε₂ of the transitions between bands has local peaks of 8.3 at 2.9 eV and 15 at 6.1 eV. It is already over 1 at 0.3 eV, the lowest energy that is looked at, so no onset is given. A clear window, in which it stays under 1 just above the plasmon, is looked for only where the plasmon lies under 5 eV.", "Between 0.5 and 5 eV, a small sphere of it in water absorbs with its most prominent peak at 1.96 eV, where its cross-section for each volume is 37 μm² per μm³ and ε is −2.2 + 5.4i. The sphere's plasmon needs ε₁ near −3.5 and a small ε₂.", "The remaining notes are on the crystal's structure and ground state.", "The crystal's relaxation began in space group Pmmn with 8 atoms in the primitive cell, and ended within 0.03 Å of the higher symmetry of space group Fm-3m."]}, "run_times": {"this_property": ["r²SCAN single point with independent-particle optics (4 atoms, 9×9×9 k-mesh, 65 bands, k·p interpolation between the k-points): 27 s on 4 vCPUs (Intel Xeon)."]}}